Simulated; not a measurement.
{"formula": "Ca3NiGe3", "space_group": "C2/m", "property": "relaxed structure and formation energy", "method": {"name": "r²SCAN", "program": "dft", "known_error": "On alloys and other crystals with few anions or none in our tests, it missed measured formation enthalpies by 0.05 eV per atom and volumes by 1.5% on average. Its competing phases and elements may have used any of our builds. Put on one zero, their energies agreed within 0.13 meV per atom in nine of ten, but about one magnetic run in fifty ended in another state."}, "notes": ["A learned potential took the relaxation's first steps, and DFT finished it. No distortion of lower symmetry was looked for, except any that an order of spins or orbitals brings, so the crystal may be unstable against one.", "The hull is built from a list of measured and predicted phases of these elements, in the same method. Most of those were relaxed by a learned potential and then loosely by DFT, which in a few left the potential's cell as it was.", "In our tests the cohesive energies of 22 transition metals missed by 0.4 eV per atom on average, and a compound carries its elements' errors in proportion.", "The states at the Fermi level are averaged over about 0.1 eV.", "A label such as Ca1 counts that element's sites, in the structure's order.", "The formation energy is relative to fcc Ca, ferromagnetic fcc Ni and diamond Ge.", "Our list of phases has no other structure of this formula, so none was compared."], "structure": {"cell": {"a": 10.674, "b": 4.344, "c": 14.026, "beta": 110.76}, "sites": [["Ca", "4i", 0.0296, 0, 0.3845], ["Ca", "4i", 0.0995, 0, 0.9198], ["Ca", "4i", 0.2452, 0, 0.2328], ["Ni", "4i", 0.2548, 0, 0.598], ["Ge", "4i", 0.3501, 0, 0.4586], ["Ge", "4i", 0.3908, 0, 0.9222], ["Ge", "4i", 0.4534, 0, 0.7596]], "relaxed_in": "r²SCAN", "before_relaxation": {"source": "a calculated one from the Alexandria database", "space_group": "C2/m", "cell": {"a": 10.74, "b": 4.369, "c": 14.146, "beta": 110.63}, "sites": [["Ca", "4i", 0.0294, 0, 0.3846], ["Ca", "4i", 0.0998, 0, 0.9196], ["Ca", "4i", 0.2454, 0, 0.2331], ["Ni", "4i", 0.2546, 0, 0.5991], ["Ge", "4i", 0.3506, 0, 0.4592], ["Ge", "4i", 0.3905, 0, 0.9224], ["Ge", "4i", 0.4539, 0, 0.7594]]}}, "values": {"formation_energy_eV_per_atom": -0.674, "energy_above_hull_meV_per_atom": 9, "cohesive_energy_eV_per_atom": 3.89, "band_gap_eV": 0.0, "states_at_fermi_level_per_eV_per_atom": 0.35, "unenhanced_sommerfeld_coefficient_mJ_per_K2_per_mol_of_atoms": 0.83, "density_g_per_cm3": 4.33, "volume_Å3_per_atom": 21.72, "magnetic_order": "none", "dimensions_of_bonding": 3, "is_polar": false, "nearest_neighbours_Å": {"Ni–Ge": 2.44, "Ge–Ge": 2.57, "Ca–Ge": 2.96}, "neighbours": {"Ca1": "7 Ge at 3.02 to 3.30 Å, 4 Ni (1 at 3.10, 2 at 3.11 and 1 at 3.13 Å) and 4 Ca (1 at 3.51, 1 at 3.65 and 2 at 3.73 Å)", "Ca2": "7 Ge (2 at 3.08, 1 at 3.10 and 4 at 3.12 Å) and 6 Ca at 3.54 to 3.87 Å", "Ca3": "6 Ge at 2.96 to 3.18 Å, 2 Ni at 3.22 Å and 6 Ca at 3.54 to 3.82 Å", "Ni": "4 Ge (2 at 2.44 and 2 at 2.50 Å) and 6 Ca at 3.10 to 3.22 Å", "Ge1": "3 Ni (2 at 2.44 and 1 at 2.50 Å), 6 Ca at 2.96 to 3.30 Å and 1 Ge at 2.99 Å", "Ge2": "2 Ge at 2.57 and 2.59 Å (108° apart) and 7 Ca at 3.05 to 3.12 Å", "Ge3": "1 Ni at 2.50 Å, 1 Ge at 2.59 Å (Ni–Ge–Ge 113°) and 7 Ca at 3.02 to 3.18 Å"}, "shortest_distances_of_other_pairs_Å": {"Ni–Ni": 3.48}, "lowest_mixture_of_other_formulas": [{"formula": "CaGe", "space_group": "Cmcm", "share_of_atoms": 0.571, "formation_energy_eV_per_atom": -0.757, "structure_is_from": "the Materials Project"}, {"formula": "CaNiGe", "space_group": "P2_1/c", "share_of_atoms": 0.429, "formation_energy_eV_per_atom": -0.585, "structure_is_from": "Alexandria"}], "energy_above_that_mixture_meV_per_atom": 9}, "notes_on_the_results": {"notes": ["The relaxed crystal is itself among the listed phases, one from Alexandria.", "No lower state came from starting with parallel or opposed spins."]}, "run_times": {"relaxation_and_ground_state": ["The learned potential PET-OMat, first guess at the structure, which DFT may not use (14 atoms): 9 s on 4 vCPUs (Intel Xeon).", "r²SCAN single point, 11 runs: from 16 s (14 atoms, 120 k-points, spin-polarised, light settings) to 1.9 min (28 atoms, 60 k-points, spin-polarised, light settings) on 4 vCPUs, summing to 9.2 min.", "r²SCAN relaxation (14 atoms, 144 k-points, 5 steps): 64 s on 4 vCPUs (Intel Xeon Platinum 8259CL).", "r²SCAN single point with band energies (14 atoms, 144 k-points, bands at 236 k-points): 3 s on one H100 GPU.", "Together these used 42 vCPU-minutes and 3 s of an H100."]}}